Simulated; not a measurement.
{"formula": "PdCrGeO6", "space_group": "P4_2nm", "property": "effective masses", "method": {"name": "r²SCAN without spin–orbit coupling or phonons, as the bare bands' conductivity masses, averaged over each edge's carriers at 300 K", "program": "The DFT code and BoltzTraP2 26.3.1", "known_error": "We have no test on magnets or on bands as narrow as its electrons' and holes', whose masses depend strongly on the functional, and whose real carriers often hop as small polarons."}, "notes": ["A carrier's mass is the harmonic mean over directions.", "The distance to the next band is the least at one k-point, among the states within 0.1 eV of the edge.", "The moments are held in their order, which a real crystal may have lost at 300 K. Another order, even of nearly the same energy, can halve or double a heavy mass.", "Values are capped at 50 mₑ. A heavier mass is only rough, and the interpolation's noise can make it far too light.", "The remaining notes are on the crystal's structure and ground state.", "r²SCAN can choose the wrong magnetic order, or give one to a crystal that really has none."], "caution": "Some of these results are doubtful; see the notes after them.", "structure": {"cell": {"a": 4.443, "c": 8.908}, "sites": [["Pd", "2a", 0, 0, 0], ["Cr", "2a", 0, 0, 0.3328], ["Ge", "2a", 0, 0, 0.6654], ["O", "4c", 0.1866, 0.1866, 0.501], ["O", "4c", 0.1985, 0.1985, 0.8261], ["O", "4c", 0.1998, 0.1998, 0.1729]], "relaxed_in": "r²SCAN", "starting_structure": "a calculated one from the Alexandria database"}, "values": {"electron_mass_mₑ": 13, "electron_masses_by_direction_mₑ": {"in the ab plane": 8.9, "along c": "over 50"}, "electron_density_of_states_mass_mₑ": 16, "effective_density_of_conduction_states_at_300_K_per_cm3": 1.6e+21, "distance_to_the_next_conduction_band_of_its_spin_eV": 0.0, "hole_mass_mₑ": 11, "hole_masses_by_direction_mₑ": {"in the ab plane": 9.7, "along c": 16}, "hole_density_of_states_mass_mₑ": 18, "effective_density_of_valence_states_at_300_K_per_cm3": 1.9e+21, "distance_to_the_next_valence_band_of_its_spin_eV": 0.0}, "ground_state": {"method": "r²SCAN", "program": "dft", "energy_above_hull_meV_per_atom": 33, "magnetic_order": "antiferromagnetic"}, "notes_on_the_results": {"notes": ["Electrons: 8.90 mₑ in the ab plane and 320 along c, with a harmonic mean of 13.2. Their density-of-states mass, with all bands and valleys, is 16.2 mₑ. Two bands of one spin meet at the edge.", "HSE06 puts a band edge in another valley, so the masses may differ from these.", "The gap of these bands, 0.56 eV, is well under HSE06's, 2.22, but HSE06 can overstate the gaps of such compounds, so either may be the nearer.", "The real crystal may be a metal, without these band edges.", "The magnetic cell is twice as large as the crystal's primitive cell. That folds the bands, so the next band can be the same one, brought from another wavevector.", "The remaining notes are on the crystal's structure and ground state.", "Without a U, the gap in r²SCAN of a compound with moments on an open d shell can be several times too narrow."]}, "run_times": {"this_property": ["r²SCAN single point with band energies, 6 runs (36 atoms, 144 k-points, spin-polarised): from 31 s (bands at 2 k-points) to 4.7 min (bands at 320 k-points) on 16 vCPUs (AMD EPYC), summing to 12 min.", "BoltzTraP2, band interpolation and Boltzmann transport (36 atoms, 16 bands, 133 irreducible k-points): 7 s on 4 vCPUs (AMD EPYC).", "Together these used 3.2 vCPU-hours."]}}